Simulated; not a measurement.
{"series": "Single impacts of Ar at 50 eV on bare W(110), after adding 7.1 Cl per nm², along the normal", "what_changes": "the aim", "about": "These values are gathered from the members' own records, and the series may have further members that aren't given here. A pair of members is compared in the methods that have both. The methods disagree on it if two put it in opposite orders, each by more than any stated margin, and it's otherwise too close to tell if one is within that margin. Signs are counted likewise. A percentage is null where the mean size is within the margin. Agreement between methods doesn't show that they're right.", "quantities": [{"quantity": "the share of its energy that the projectile takes away, in %", "methods_and_checks": ["Each value is from one trajectory of a neutral atom into a slab at rest, by Born–Oppenheimer dynamics in VASP in the functional that is named. It hasn't been checked against measurements. The periodic cells are small, which can change what leaves and the damage. Such cells were tested against much larger ones with Ar, on a learned potential. Where either cell lost an atom off its top, both lost as many in about 70%. The counts of broken bonds differed by 28% of their mean. Bonds are judged by distance."], "members": [{"member": "a point 0.1 Å from the highest atom, which is Cl", "note": "In r²SCAN: The Ar is reflected, and keeps 3.62 eV (7.2% of its energy). Knocked off the top: Cl. Once relaxed, atoms of the slab that have moved by over 1 Å: 3 Cl (the deepest began 1.9 Å above the host's top), of which 1 took a like atom's place. The furthest move is 3.97 Å. Bonds between its remaining atoms that are broken: 7 W–Cl. New ones: 4 W–Cl (2.36 to 3.28 Å).", "r²SCAN": 7.2}, {"member": "point 1 of an evenly scattered sequence", "note": "In r²SCAN: The Ar is reflected, and keeps 18.67 eV (37.3% of its energy). Nothing else leaves within 564 fs. Its own record lists a doubt.", "r²SCAN": 37.3}]}, {"quantity": "the projectile's greatest depth beneath the host's highest atom, in Å", "methods_and_checks": ["Each value is from one trajectory of a neutral atom into a slab at rest, by Born–Oppenheimer dynamics in VASP in the functional that is named. It hasn't been checked against measurements."], "members": [{"member": "a point 0.1 Å from the highest atom, which is Cl", "r²SCAN": -2.68}, {"member": "point 1 of an evenly scattered sequence", "note": "Its own record lists a doubt.", "r²SCAN": -1.11}]}, {"quantity": "the greatest kinetic energy of any of the slab's atoms, in eV", "methods_and_checks": ["Each value is from one trajectory of a neutral atom into a slab at rest, by Born–Oppenheimer dynamics in VASP in the functional that is named. It hasn't been checked against measurements."], "members": [{"member": "a point 0.1 Å from the highest atom, which is Cl", "r²SCAN": 33.48}, {"member": "point 1 of an evenly scattered sequence", "note": "Its own record lists a doubt.", "r²SCAN": 10.34}]}, {"quantity": "the potential energy at the step with the greatest force on the projectile, in eV", "methods_and_checks": ["Single points in VASP on structures from one r²SCAN trajectory for each member, counted from the slab at rest and the projectile far away. All the methods share those structures, and what an impact leaves is partly chance, so their agreement doesn't make a jump between members a trend. No such energy has been checked against a measurement."], "members": [{"member": "a point 0.1 Å from the highest atom, which is Cl", "r²SCAN": 24.64, "r²SCAN+rVV10": 24.45, "PBEsol": 23.61, "RPBE": 24.86}, {"member": "point 1 of an evenly scattered sequence", "note": "Its own record lists a doubt.", "r²SCAN": 25.05, "r²SCAN+rVV10": 24.79, "PBEsol": 23.66, "RPBE": 25.97}], "agreement": {"margin": 0.2, "all methods": {"on_each_member's_sign": {"agree": 2, "disagree": 0}, "on_each_pair's_order": {"agree": 0, "disagree": 0, "too_close_to_tell": 1}}, "r²SCAN+rVV10 against r²SCAN": {"on_each_member's_sign": {"agree": 2, "disagree": 0}, "on_each_pair's_order": {"agree": 1, "disagree": 0}, "mean_difference": -0.225, "mean_absolute_difference_as_percent_of_the_mean_size": 0.9, "mean_absolute_difference_in_changes_between_members_as_percent_of_their_mean_size": 17.1}, "PBEsol against r²SCAN": {"on_each_member's_sign": {"agree": 2, "disagree": 0}, "on_each_pair's_order": {"agree": 0, "disagree": 0, "too_close_to_tell": 1}, "mean_difference": -1.21, "mean_absolute_difference_as_percent_of_the_mean_size": 4.9, "mean_absolute_difference_in_changes_between_members_as_percent_of_their_mean_size": 87.8}, "RPBE against r²SCAN": {"on_each_member's_sign": {"agree": 2, "disagree": 0}, "on_each_pair's_order": {"agree": 1, "disagree": 0}, "mean_difference": 0.57, "mean_absolute_difference_as_percent_of_the_mean_size": 2.3, "mean_absolute_difference_in_changes_between_members_as_percent_of_their_mean_size": 170.7}}}]}